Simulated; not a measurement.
{"property": "XPS core-level shifts at a defect", "host": "α-Al₂O₃", "formula": "Al2O3", "space_group": "R-3c", "defect": "Mg on a site of Al next to Si on a site of Al", "symbol": "Mg_Al–Si_Al(0)", "charge": 0, "series": ["Core-level shifts of Si in α-Al₂O₃", "Core-level shifts of Mg in α-Al₂O₃", "Core-level shifts of the host's atoms around a guest on a site of Al next to Si on a site of Al in α-Al₂O₃"], "method": "Every value is calculated by DFT, and not measured, in the plane-wave PAW program VASP 6.6.1. The cell has 190 sites, on a lattice from r²SCAN in our DFT code, with one mean-value k-point, a cutoff of 410 eV and the PAW files Al_GW, Mg_GW, O and Si_GW. The start is the lowest state of this charge in an earlier search of many sites, shapes and spins, in r²SCAN and HSE06. Its relaxation is in the meta-GGA r²SCAN, as a closed shell. That state's bonds, charges and core levels are used to choose at most three atoms, within 5.5 Å of the defect. On that structure, r²SCAN, the screened hybrid HSE06 and the GGA PBEsol give each one's binding energy as the difference of two total energies (ΔSCF), without and with a whole core hole. Its electron leaves the cell, the valence electrons relax, and the atoms and the other core electrons are held. The hole has no spin, and there is no spin–orbit coupling. Such an energy holds a constant of the PAW file, so only its shift is given, from a reference in the same supercell. Our own code aligns each cell with the perfect one by its far atoms' core levels, and takes out the potential of a charged defect's images, as Kumagai and Oba's point charges (Phys. Rev. B 89, 195205) in the crystal's calculated static permittivity. Bader charges are from critic2, with the smooth valence density summed in the whole density's basins, so they can differ from all-electron ones. The warm-ups start from neutral atoms' density, which in a charged cell draws a harmless warning from VASP's mixer (BRMIX).", "definitions": "A positive shift is to a higher binding energy. It's that between two peaks of one sample, with one Fermi level, in the limit of few defects. A defect that moves the Fermi level also moves all the peaks together, which isn't counted. A charged defect's own potential is counted, with no screening by free carriers or by a nearby defect of the other sign. The initial-state part is from the Kohn–Sham core level in the ground state, and the screening part is the rest, which is negative where the electrons screen the hole better than at the reference. The final state is the one that an SCF with a closed shell reached, and there are no satellites, widths or intensities. Few atoms lie beside a dilute defect, so a shift doesn't show that its peak could be seen. A small v is a vacancy.", "lab_check": "This method missed its lab check, whose mark was a mean miss of 25%. On 36 shifts of a host's atom with one or two known bonds changed, r²SCAN's mean miss was 0.63 eV, or 56% of the measured shifts' mean size (59% in HSE06 and 52% in PBEsol). Of the 34 that were measured at 0.3 eV or more, it gave 33 the right sign and 1 almost no shift, but it gave the smaller shift of Si–H in silicon the wrong sign. All are lines of O, C, Si, Ge or As, so no metal's line was checked, and none was measured at a lone defect in a bulk crystal. They are of the same bond at a surface, at an interface or in a film, where its strain, screening and charge differ. Our shift was too large in 13 of the 14 where our defect was charged (mostly O–H), and too small in 15 of the 22 where it was neutral. On 6 shifts between two forms of a guest, mostly in heavily doped or implanted samples, r²SCAN's mean miss was 2.55 eV (89%), with every sign right. Most of that miss is from two shifts in SiO₂ between forms of opposite charge, which it made about 2.5 times too large.", "known_error": "In our tests in r²SCAN, a cell about twice as large moved 35 shifts at 16 charged defects by a mean 0.02 eV (1.5% of their mean size) and at most 0.08, and 12 shifts at 6 neutral ones by a mean 0.04 eV (6%) and at most 0.15, at a deep defect in silicon. A cutoff of 600 eV with harder PAW files for the light elements moved 20 shifts by a mean 0.01 eV (0.7%). Like atoms' core levels in the perfect cells differ by up to 0.04 eV, and mostly by under 0.01, so a shift of under 0.1 eV means little. Searching 61 defects again, with three times the random moves, found a lower state at 7 of their 183 stable charges (4%).", "notes": ["In our tests on a few gas molecules, the frozen core of this PAW file for Si made Si 2p shifts about 10% larger than all-electron ΔSCF's in PySCF with bonds to F or Cl, and about 20% with bonds to O.", "In our test on one pair of gas molecules, the frozen core of this PAW file for Mg made the Mg 2p shift 13% larger than all-electron ΔSCF's in PySCF."], "lines": [{"line": "Si 2p", "atom": "Si1", "which": "the defect's own Si", "neighbours_in_r²SCAN": "6 O at 1.80 to 1.84 Å", "Bader_charge_in_r²SCAN_e": 3.21, "against": "the line of Si_Al(+1) in the same crystal", "shift_eV": {"r²SCAN": -0.52, "HSE06": -0.51, "PBEsol": -0.5}, "agreement_between_methods": "The three methods agree on the sign. They span 0.02 eV, or 4% of their mean size.", "parts_in_r²SCAN_eV": {"initial_state": -0.51, "screening": -0.01}, "alignment_and_images_included_in_r²SCAN_eV": -0.36, "reference_sites_in_r²SCAN": [{"neighbours": "6 O at 1.76 to 1.87 Å", "Bader_charge_e": 3.21}]}, {"line": "Mg 2p", "atom": "Mg2", "which": "the defect's own Mg", "neighbours_in_r²SCAN": "6 O at 1.93 to 2.11 Å", "Bader_charge_in_r²SCAN_e": 1.66, "against": "the line of Mg_Al(-1) in the same crystal", "shift_eV": {"r²SCAN": 0.55, "HSE06": 0.55, "PBEsol": 0.54}, "agreement_between_methods": "The three methods agree on the sign. They span 0.01 eV, or 2% of their mean size.", "parts_in_r²SCAN_eV": {"initial_state": 0.55, "screening": 0.0}, "alignment_and_images_included_in_r²SCAN_eV": 0.35, "reference_sites_in_r²SCAN": [{"neighbours": "6 O at 1.95 to 2.09 Å", "Bader_charge_e": 1.66}]}, {"line": "O 1s", "atom": "O6", "which": "the O whose bonds the defect changes most, or one of several such, which is on or near a site of its own, 1.8 Å from the nearest part of the defect", "neighbours_in_r²SCAN": "1 Si at 1.84 Å, 2 Al at 1.84 to 1.89 Å and 1 Mg at 2.11 Å", "Bader_charge_in_r²SCAN_e": -1.65, "against": "the line of O in the perfect crystal", "shift_eV": {"r²SCAN": 0.12, "HSE06": 0.12, "PBEsol": 0.12}, "agreement_between_methods": "The three methods agree on the sign. They span 0.00 eV, or 0% of their mean size.", "parts_in_r²SCAN_eV": {"initial_state": 0.14, "screening": -0.02}, "alignment_and_images_included_in_r²SCAN_eV": -0.01, "reference_sites_in_r²SCAN": [{"neighbours": "4 Al at 1.86 to 1.97 Å", "Bader_charge_e": -1.67}]}], "structure_in_r²SCAN": {"shape": "One Si lies on a 6-fold site of Al, with 6 O at 1.80 to 1.84 Å. One Mg lies on a 6-fold site of Al, with 6 O at 1.93 to 2.11 Å. Those two atoms are 2.67 Å apart.", "largest_force_eV_per_Å": 0.02, "triplet_above_the_closed_shell_at_this_structure_and_k_point_eV": 7.47, "nearest_and_most_shifted_atoms": {"columns": "atom, x, y and z (Å from the defect's middle), Bader charge (e), and initial-state shift (eV; Al 2p, Mg 2p, O 1s and Si 2p) from its own site in the perfect crystal, or for one of the defect's own atoms from its reference", "rows": ["Si1 0.000 0.000 1.337 +3.21 -0.51", "Mg2 0.000 0.000 -1.337 +1.66 +0.55", "O3 1.557 -0.091 2.238 -1.66 +0.49", "O4 -0.857 -1.302 2.238 -1.66 +0.49", "O5 -0.699 1.394 2.238 -1.66 +0.49", "O6 0.737 1.245 0.205 -1.65 +0.14", "O7 0.710 -1.261 0.205 -1.65 +0.14", "O8 -1.446 0.016 0.205 -1.65 +0.14", "O9 -0.997 1.472 -2.086 -1.65 -0.61", "O10 -0.776 -1.599 -2.086 -1.65 -0.61", "O11 1.773 0.127 -2.086 -1.65 -0.61", "Al12 0.005 2.761 0.956 +2.51 +0.03", "Al13 2.389 -1.385 0.956 +2.51 +0.03", "Al14 -2.394 -1.376 0.956 +2.51 +0.03", "Al15 2.372 1.352 -0.739 +2.51 +0.01", "Al16 -0.015 -2.730 -0.739 +2.51 +0.01", "O17 -0.726 -4.054 -2.051 -1.67 -0.18", "O18 -3.148 2.656 -2.051 -1.67 -0.18"]}, "references": {"Mg_Al(-1)": "One Mg lies on a 6-fold site of Al, with 6 O at 1.95 to 2.09 Å.", "Si_Al(+1)": "One Si lies on a 6-fold site of Al, with 6 O at 1.76 to 1.87 Å."}, "primitive_cell_Å": ["-4.7596 0.0000 0.0000", "2.3798 -4.1219 0.0000", "-2.3798 1.3740 4.3321"], "supercell_matrix": [[-2, -3, -1], [0, 2, -1], [3, 0, -1]], "nearest_image_Å": 12.7}, "run_times": ["r²SCAN relaxation in VASP, with core levels and a triplet's single point, 3 runs (190 atoms): 357 to 739 s each on 16 vCPUs (AMD EPYC).", "r²SCAN relaxation of the perfect cell in VASP, with core levels and Bader charges (190 atoms): 284 s on 16 vCPUs (AMD EPYC).", "r²SCAN single point in VASP, and its Bader charges in critic2, 4 runs (190 atoms): 188 to 335 s each on 16 vCPUs (AMD EPYC, Intel Xeon).", "r²SCAN single points without a core hole and with each, in VASP, from a semilocal warm-up, 4 runs (190 atoms): 301 to 1,827 s each on 16 vCPUs (AMD EPYC, Intel Xeon).", "HSE06 single point without a core hole, in VASP, from a semilocal warm-up, 4 runs (190 atoms): 970 to 1,522 s each on 16 vCPUs (AMD EPYC, Intel Xeon).", "HSE06 single point with a core hole, in VASP, from a semilocal warm-up, 6 runs (190 atoms): 1,062 to 1,352 s each on 16 vCPUs (AMD EPYC, Intel Xeon).", "PBEsol single points without a core hole and with each, in VASP, from a semilocal warm-up, 4 runs (190 atoms): 229 to 453 s each on 16 vCPUs (AMD EPYC).", "PBEsol single point without a core hole, in VASP, from a semilocal warm-up (190 atoms): 63 s on 16 vCPUs (Intel Xeon)."]}